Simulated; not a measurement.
{"formula": "Ga7AlAs8", "space_group": "F-43m", "property": "a dopant's or impurity's charge states, levels and formation energy", "of": {"defect": "Ag on Ga's site", "site": ["Ga", "24g", 0.0002, 0.25, 0.25]}, "series": ["Guests on Ga's site in Ga7AlAs8 (F-43m)", "Ag on Ga's site in different crystals"], "results": {"r²SCAN": {"method": {"name": "r²SCAN supercell at one k-point, searched from several starting structures in PBEsol, corrected for its size, and set against HSE06's band edges, with the energies of the states that are stable or nearly so from a larger supercell of 128 atoms at four k-points", "program": "VASP 6.6.1 for the supercells and the alignment of the band edges, and our DFT code for the host's permittivities, gap in HSE06 and competing phases, with our own scripts for the search, the relaxations and the size correction", "known_error": "As it's run here, against 33 measured levels of 4d and 5d metals on a site (21 in Si or Ge), this method was 0.18 eV off on average, or 14% of the gap (35% at worst), and mostly too high, where guessing mid-gap is 26% off. Any that it didn't find in the gap (5) count as at its edge. That passed our mark. The tests of the method as it's run here weren't blind: the calculation, and our rules for which values count, were refined after results on those cases had been seen, though nothing was fitted to them. Formation energies were checked only for 8 interstitial 3d metals in Si, and were 0.43 eV (16%) from measured ones on average, and mostly too low.", "formation_energies": "They are VASP's, all raised by 0.01 eV, which is our DFT code's difference from it on single points at a charge of −2, each with its own elements. That is because VASP's PAW files here are lighter."}, "values": {"host_band_gap_in_HSE06_eV": 1.48, "stable_charges": [0, -1, -2], "transition_levels": [{"charges": "0/-1", "above_valence_band_eV": 0.24, "below_conduction_band_eV": 1.24}, {"charges": "-1/-2", "above_valence_band_eV": 0.67, "below_conduction_band_eV": 0.82}], "formation_energy_with_fermi_level_at_valence_band_top_eV": {"0": 2.02, "-1": 2.26, "-2": 2.92}, "formation_energy_with_fermi_level_in_mid_gap_eV": 1.44, "growth_for_these_energies": {"favours_the_defect": "most", "chemical_potentials_from_elements_at_0_K_eV": {"Ag": 0.0, "Ga": -0.9}, "in_equilibrium_with": ["elemental Ag", "elemental As", "solid GaAs from the Materials Project"]}, "unpaired_electrons": {"0": 2, "-1": 1, "-2": 0}}, "bader_charges": {"method": "Bader's partition of r²SCAN's density in our DFT code, on VASP's structures and spins, in units of e. They are usually much smaller than formal charges.", "by_the_cell's_charge": {"0": {"guest": 0.1, "atom_that_it_replaces": 0.77, "nearest_neighbours": [{"element": "As", "count": 4, "mean_charge": -0.81, "in_the_perfect_crystal": -0.94}]}, "−1": {"guest": 0.08, "atom_that_it_replaces": 0.77, "nearest_neighbours": [{"element": "As", "count": 4, "mean_charge": -0.87, "in_the_perfect_crystal": -0.94}]}, "−2": {"guest": 0.05, "atom_that_it_replaces": 0.77, "nearest_neighbours": [{"element": "As", "count": 4, "mean_charge": -0.91, "in_the_perfect_crystal": -0.94}]}}}, "second_code": {"method": "Our DFT code repeated the stable states in r²SCAN as single points on VASP's structures and spins, with its own PAW files and its own energies of the elements. It then searched each for a lower electronic state, with the spin free and the atoms held. The structures, the band edges, any change in a larger supercell and any hydrogen-like estimate are taken from the first calculation, so those aren't checked.", "levels_above_valence_band": {"(0/−1)": {"VASP_eV": 0.24, "dft_eV": 0.24, "difference_as_percent_of_the_gap": -0.3}, "(−1/−2)": {"VASP_eV": 0.67, "dft_eV": 0.67, "difference_as_percent_of_the_gap": 0.0}}, "formation_energy_from_the_elements_in_mid_gap": {"VASP_eV": 2.34, "dft_eV": 2.34, "difference_as_percent": 0.3}, "search_by_charge": {"0": "It found no state more than 0.05 eV lower.", "−1": "It found no state more than 0.05 eV lower.", "−2": "It found no state more than 0.05 eV lower."}}}, "HSE06": {"method": {"name": "HSE06 supercell at one k-point, with the atoms relaxed from where r²SCAN left them after a search in PBEsol, and corrected for its size, with r²SCAN's changes of energy in a larger supercell of 128 atoms at four k-points", "program": "Our DFT code, after the semilocal runs in VASP 6.6.1, with our own scripts for the search, the relaxations and the size correction", "known_error": "As it's run here, against 33 measured levels of 4d and 5d metals on a site (21 in Si or Ge), this method was 0.12 eV off on average, or 10% of the gap (32% at worst), and mostly too high, where guessing mid-gap is 26% off. Any that it didn't find in the gap (6) count as at its edge. That passed our mark. The tests of the method as it's run here weren't blind: the calculation, and our rules for which values count, were refined after results on those cases had been seen, though nothing was fitted to them."}, "values": {"host_band_gap_eV": 1.48, "stable_charges": [0, -1, -2], "further_charges_may_be_stable": true, "transition_levels": [{"charges": "0/-1", "above_valence_band_eV": 0.34, "below_conduction_band_eV": 1.14, "doubt": "Its hole may be widely spread, which in so small a cell makes it too deep"}, {"charges": "-1/-2", "above_valence_band_eV": 0.77, "below_conduction_band_eV": 0.71, "doubt": "Its hole may be widely spread, which in so small a cell makes it too deep"}]}}, "DD-RSH-CAM": {"method": {"name": "DD-RSH-CAM supercell at one k-point, with the atoms relaxed from where r²SCAN left them after a search in PBEsol, and corrected for its size, with r²SCAN's changes of energy in a larger supercell of 128 atoms at four k-points", "program": "Our DFT code, after the semilocal runs in VASP 6.6.1, with our own scripts for the search, the relaxations and the size correction", "known_error": "As it's run here, against 31 measured levels of 4d and 5d metals on a site (21 in Si or Ge), this method was 0.17 eV off on average, or 13% of the gap (32% at worst), and mostly too high, where guessing mid-gap is 25% off. Any that it didn't find in the gap (6) count as at its edge. That passed our mark. It gave no value for 2 more. The tests of the method as it's run here weren't blind: the calculation, and our rules for which values count, were refined after results on those cases had been seen, though nothing was fitted to them."}, "values": {"host_band_gap_eV": 1.71, "stable_charges": [0, -1, -2], "further_charges_may_be_stable": true, "transition_levels": [{"charges": "0/-1", "above_valence_band_eV": 0.4, "below_conduction_band_eV": 1.31, "doubt": "Its hole may be widely spread, which in so small a cell makes it too deep"}, {"charges": "-1/-2", "above_valence_band_eV": 0.82, "below_conduction_band_eV": 0.89, "doubt": "Its hole may be widely spread, which in so small a cell makes it too deep"}]}}}, "agreement": "The functionals r²SCAN, HSE06 and DD-RSH-CAM agree that this defect can turn negative (an acceptor level), and that it is stable at a charge of 0, −1 and −2. A level counts here however deep it is, and needn't dope the crystal. Further charges may be stable in HSE06 and DD-RSH-CAM. Of the levels that can be compared, (0/−1) differs most: r²SCAN, HSE06 and DD-RSH-CAM put it 16%, 23% and 23% of the way up their gaps, and differ by 7% of the gap. These results aren't independent: the hybrids start from r²SCAN's structures and spins, or from each other's, and try no other charge, and r²SCAN takes HSE06's band edges.", "formation_energy_from_the_elements_in_mid_gap": {"about": "The guest comes from its element at 0 K, and any atom that it replaces returns to its own, so no compound limits their chemical potentials. The Fermi level is in the middle of HSE06's gap, and each method has its own lowest charge there. The elements have r²SCAN's structures and magnetic orders in each method, but for weak moments and moves worth under 0.05 eV, and any change that r²SCAN found in a larger supercell is added in each. Unless it's noted otherwise, the r²SCAN and rev-vdW-DF2 values are VASP's, shifted by our DFT code's difference from it on single points in r²SCAN. The HSE06 value comes from the same code and supercells as its levels, with no dispersion forces. The rev-vdW-DF2 value comes from single points in VASP on r²SCAN's structures and spins, at each charge within 0.5 eV of the lowest in r²SCAN. HSE06's and rev-vdW-DF2's formation energies haven't been checked against measurements. The charge in mid-gap is −2 in r²SCAN, −1 in HSE06, −2 in rev-vdW-DF2.", "r²SCAN": {"program": "VASP, shifted towards our DFT code", "charge": -2, "energy_eV": 2.34}, "HSE06": {"program": "our DFT code", "charge": -1, "energy_eV": 2.4, "by_charge_with_fermi_level_at_valence_band_top_eV": {"0": 2.8, "−1": 3.14, "−2": 3.91}}, "rev-vdW-DF2": {"program": "VASP, shifted towards our DFT code", "charge": -2, "energy_eV": 2.18}, "agreement": {"on_the_sign": "they agree", "spread_eV": 0.22, "spread_as_percent_of_the_mean_size": 10}}, "explaining_quantities": {"about": "These are for the first supercell, and the charges that came out stable, except those whose energy is only an estimate. Each functional relaxes from the last one's structure, and stops once it's predicted to gain under 8 meV more (16 in r²SCAN, after its first step), so distances may be a few hundredths of an Å off its own minimum, or still the last one's. One k-point can split bonds that should be equal, by as much as 6% for a soft centre in a narrow gap, and so a splitting of that size doesn't show a real distortion. A guest's move off its site may be false too. Orbitals are Kohn–Sham ones at the supercell's one k-point, which misses the band edges, and count from that functional's own valence-band top with no correction for the cell's charge, so they aren't transition levels. The nearest atoms needn't all be bonded.", "host_band_edges_on_r²SCAN's_structure_with_the_mean_potentials_aligned": {"r²SCAN": {"valence_band_top_eV": 0.0, "conduction_band_bottom_eV": 1.06}, "HSE06": {"valence_band_top_eV": -0.17, "conduction_band_bottom_eV": 1.31}}, "host_static_permittivity_in_r²SCAN_principal_values": [13.1, 13.1, 13.1], "r²SCAN": {"moments_and_shares": "within VASP's atomic spheres", "nearest_atoms_of_the_replaced_atom_Å": {"As": [2.45, 2.46, 2.46, 2.46]}, "by_charge": {"0": {"nearest_atoms_Å": {"As": [2.51, 2.54, 2.54, 2.55]}, "guest_off_its_site_Å": 0.01, "largest_move_of_a_host_atom_Å": 0.1, "the_cell's_moment_μB": 2, "moment_on_the_guest_μB": 0.19, "highest_filled_orbital": {"eV": 0.02, "percent_on_the_guest": 10}, "lowest_empty_orbital": {"eV": 0.3, "percent_on_the_guest": 17}}, "-1": {"nearest_atoms_Å": {"As": [2.51, 2.52, 2.53, 2.55]}, "guest_off_its_site_Å": 0.02, "largest_move_of_a_host_atom_Å": 0.09, "the_cell's_moment_μB": 1, "moment_on_the_guest_μB": 0.11, "highest_filled_orbital": {"eV": 0.25, "percent_on_the_guest": 18}, "lowest_empty_orbital": {"eV": 0.4, "percent_on_the_guest": 19}}, "-2": {"nearest_atoms_Å": {"As": [2.5, 2.52, 2.52, 2.53]}, "guest_off_its_site_Å": 0.04, "largest_move_of_a_host_atom_Å": 0.08, "the_cell's_moment_μB": 0, "highest_filled_orbital": {"eV": 0.36, "percent_on_the_guest": 20}, "lowest_empty_orbital": {"eV": 1.66, "percent_on_the_guest": 0}}}}, "HSE06": {"moments_and_shares": "Hirshfeld's and Voronoi's, in our DFT code", "nearest_atoms_of_the_replaced_atom_Å": {"As": [2.45, 2.46, 2.46, 2.46]}, "by_charge": {"+1": {"is_settled": false, "nearest_atoms_Å": {"As": [2.5, 2.55, 2.55, 2.56]}, "guest_off_its_site_Å": 0.01, "largest_move_of_a_host_atom_Å": 0.12, "the_cell's_moment_μB": 1, "moment_on_the_guest_μB": 0.14, "highest_filled_orbital": {"eV": -0.08, "percent_on_the_guest": 6}, "lowest_empty_orbital": {"eV": 0.25, "percent_on_the_guest": 8}}, "0": {"nearest_atoms_Å": {"As": [2.51, 2.55, 2.55, 2.56]}, "guest_off_its_site_Å": 0.02, "largest_move_of_a_host_atom_Å": 0.11, "the_cell's_moment_μB": 2, "moment_on_the_guest_μB": 0.25, "highest_filled_orbital": {"eV": -0.05, "percent_on_the_guest": 6}, "lowest_empty_orbital": {"eV": 0.55, "percent_on_the_guest": 13}}, "-1": {"no_atom_moved_in_this_functional": true, "nearest_atoms_Å": {"As": [2.51, 2.52, 2.53, 2.55]}, "guest_off_its_site_Å": 0.02, "largest_move_of_a_host_atom_Å": 0.09, "the_cell's_moment_μB": 1, "moment_on_the_guest_μB": 0.14, "highest_filled_orbital": {"eV": 0.2, "percent_on_the_guest": 11}, "lowest_empty_orbital": {"eV": 0.64, "percent_on_the_guest": 14}}, "-2": {"no_atom_moved_in_this_functional": true, "nearest_atoms_Å": {"As": [2.5, 2.52, 2.52, 2.53]}, "guest_off_its_site_Å": 0.04, "largest_move_of_a_host_atom_Å": 0.08, "the_cell's_moment_μB": 0, "highest_filled_orbital": {"eV": 0.29, "percent_on_the_guest": 13}, "lowest_empty_orbital": {"eV": 2.07, "percent_on_the_guest": 0}}}}, "DD-RSH-CAM": {"moments_and_shares": "Hirshfeld's and Voronoi's, in our DFT code", "nearest_atoms_of_the_replaced_atom_Å": {"As": [2.46, 2.46, 2.46, 2.46]}, "by_charge": {"+1": {"is_settled": false, "nearest_atoms_Å": {"As": [2.5, 2.55, 2.55, 2.56]}, "guest_off_its_site_Å": 0.02, "largest_move_of_a_host_atom_Å": 0.12, "the_cell's_moment_μB": 1, "moment_on_the_guest_μB": 0.13, "highest_filled_orbital": {"eV": -0.07, "percent_on_the_guest": 5}, "lowest_empty_orbital": {"eV": 0.37, "percent_on_the_guest": 7}}, "0": {"nearest_atoms_Å": {"As": [2.51, 2.56, 2.56, 2.56]}, "guest_off_its_site_Å": 0.01, "largest_move_of_a_host_atom_Å": 0.12, "the_cell's_moment_μB": 2, "moment_on_the_guest_μB": 0.23, "highest_filled_orbital": {"eV": -0.05, "percent_on_the_guest": 5}, "lowest_empty_orbital": {"eV": 0.65, "percent_on_the_guest": 11}}, "-1": {"nearest_atoms_Å": {"As": [2.51, 2.52, 2.52, 2.56]}, "guest_off_its_site_Å": 0.02, "largest_move_of_a_host_atom_Å": 0.09, "the_cell's_moment_μB": 1, "moment_on_the_guest_μB": 0.13, "highest_filled_orbital": {"eV": 0.2, "percent_on_the_guest": 10}, "lowest_empty_orbital": {"eV": 0.73, "percent_on_the_guest": 12}}, "-2": {"no_atom_moved_in_this_functional": true, "nearest_atoms_Å": {"As": [2.5, 2.52, 2.52, 2.53]}, "guest_off_its_site_Å": 0.04, "largest_move_of_a_host_atom_Å": 0.08, "the_cell's_moment_μB": 0, "highest_filled_orbital": {"eV": 0.29, "percent_on_the_guest": 11}, "lowest_empty_orbital": {"eV": 2.18, "percent_on_the_guest": 0}}}}}, "structure": {"host": {"relaxed_in": "r²SCAN", "relaxed_by": "our DFT code", "cell": {"a": 11.34}, "sites": [["Ga", "4a", 0, 0, 0], ["Ga", "24g", 0.0002, 0.25, 0.25], ["Al", "4b", 0.5, 0.5, 0.5], ["As", "16e", 0.3751, 0.3751, 0.3751], ["As", "16e", 0.875, 0.875, 0.875]], "starting_structure": "an ordered model of a disordered alloy, made by putting other elements into a structure from the Materials Project or the Crystallography Open Database and relaxing it with the learned potential PET-OMat"}, "defect_in_r²SCAN": {"supercell_vectors_Å": [[0.0, 11.34, 0.0], [-11.34, 0.0, 0.0], [0.0, 0.0, 11.34]], "the_16_nearest_atoms_from_the_guest_by_charge_Å": {"0": [["As", 1.44, 1.45, -1.45], ["As", -1.49, -1.47, -1.44], ["As", -1.49, 1.44, 1.48], ["As", 1.43, -1.49, 1.5], ["Ga", 2.82, -2.83, -0.01], ["Ga", 2.82, 0.01, 2.83], ["Ga", 2.82, 0.05, -2.84], ["Al", 0.02, 2.83, -2.83], ["Ga", 2.82, 2.84, -0.04], ["Ga", -0.01, -2.83, -2.84], ["Ga", -0.01, 2.84, 2.83], ["Ga", -2.85, 2.84, 0.0], ["Ga", -2.85, 0.01, -2.84], ["Ga", -2.87, -2.85, -0.01], ["Al", -0.03, -2.86, 2.86], ["Ga", -2.87, 0.01, 2.85]], "-1": [["As", 1.43, 1.45, -1.46], ["As", -1.51, 1.44, 1.42], ["As", 1.43, -1.5, 1.44], ["As", -1.5, -1.47, -1.45], ["Ga", 2.81, -0.04, 2.81], ["Ga", -0.04, 2.82, 2.81], ["Ga", 2.82, 2.83, -0.05], ["Al", 0.01, 2.83, -2.83], ["Ga", 2.82, 0.04, -2.83], ["Ga", -0.01, -2.83, -2.83], ["Al", 0.01, -2.85, 2.84], ["Ga", 2.84, -2.85, 0.03], ["Ga", -2.86, 0.0, -2.83], ["Ga", -2.86, 0.04, 2.83], ["Ga", -2.87, -2.85, -0.01], ["Ga", -2.88, 2.86, 0.03]], "-2": [["As", 1.43, 1.45, -1.45], ["As", -1.47, -1.45, -1.44], ["As", -1.47, 1.44, 1.45], ["As", 1.42, -1.48, 1.48], ["Al", -0.01, 2.81, -2.81], ["Ga", 2.8, 0.03, -2.81], ["Ga", 2.8, 2.82, -0.03], ["Ga", 2.8, -2.85, 0.07], ["Ga", 2.8, -0.07, 2.85], ["Ga", -0.09, -2.85, -2.82], ["Ga", -0.09, 2.82, 2.85], ["Al", 0.01, -2.85, 2.85], ["Ga", -2.87, -0.07, -2.82], ["Ga", -2.87, 2.82, 0.07], ["Ga", -2.86, 0.04, 2.84], ["Ga", -2.86, -2.84, -0.04]]}}}, "notes": {"on all the methods": ["Charges from +2 to −4 were calculated, in a supercell of 64 atoms whose images lie 11.3 Å apart. There, at one mean-value k-point, away from Γ, VASP relaxed 72 defect structures with PBEsol, and then, with r²SCAN, the best at each charge that the defect held. A relaxation stops, often at its first step in the second functional, once it is predicted to gain under 4 meV more in the first or 8 meV in the second (16 after its first step), and that gain is counted. One that runs out of steps may have up to 50 meV left. The size correction (after Kumagai and Oba) uses a static permittivity of 13.1. Of the structures in PBEsol, 20 began from random distortions on the reported site, at charges of +2, +1, 0, −1 and −2. Where PBEsol left other forms near the best there, the lowest few were relaxed in r²SCAN too. That stage found no clearly lower state that is counted. Each of two sites of Ga had its own search through the charges. The numbers here are for the site Ga2, on which the defect costs least in r²SCAN, to within 0.05 eV, at a charge of 0.", "The levels on the other site are only for information, and are from r²SCAN's energies in the first supercell, counted from HSE06's valence-band top. On Ga1 it costs 0.01 eV more in mid-gap, and has (0/−1) at 0.37 eV; (−1/−2) at 0.65 eV.", "Only the nearest neighbours are listed, so longer bonds may be left out.", "An element's sites are numbered in the order in which the structure lists them.", "Every value leaves out spin–orbit coupling, which in r²SCAN narrows the host's gap by 0.10 eV (10%).", "The host was relaxed with its symmetry kept. On a coarser k-mesh that both codes took, VASP's gap with the supercell's PAW files differs from our DFT code's in HSE06 by −0.015 eV (−1.0%), and in DD-RSH-CAM by −0.066 eV (−3.8%). The conduction-band bottom is set by our DFT code's gap, so depths below it from VASP's cells would change by as much against VASP's own.", "DD-RSH-CAM's share of exact exchange comes from the electronic permittivity in r²SCAN, and wasn't made self-consistent. Fitted to the screening in the random-phase approximation on r²SCAN's bands, its inverse range is 1.20 Å⁻¹.", "The search can still miss a lower structure. In 91 settled defects of a random sample, twelve further random starting structures at each charge that they held lowered the least energy at some Fermi level by over 0.1 eV in 11, in r²SCAN's first supercell. The median of those falls was 0.4 eV (17% of the gap), and the largest 1.9 eV. Counting unstable charges too, 27 of 424 states fell by over 0.1 eV. This record's values include no such further random structures.", "To scale any error here, 0.1 eV is 6.7% of this crystal's gap in HSE06. The tests and other runs of ours that the methods' notes cite mostly used earlier builds of the programs."], "on r²SCAN": ["Aligned by the mean electrostatic potential, HSE06's valence-band top lies 0.17 eV below r²SCAN's, and its conduction-band bottom 0.25 eV above r²SCAN's, whose gap is 1.06 eV with the supercell's settings. Unless it is said below, a deep level stays put while those edges move, so its depth changes by that edge's shift.", "With r²SCAN, VASP also relaxed the states that are stable or nearly so in a larger supercell, of 128 atoms whose images lie 16.0 Å apart, and corrected them likewise. That changed their energies by +0.23 eV at +2, +0.11 eV at +1, +0.13 eV at 0, +0.01 eV at −1 and +0.04 eV at −2. In that cell they and the perfect crystal were last relaxed with four k-points in place of one, which by itself changed their energies by up to 0.01 eV, except that a state with a trapped or a widely spread carrier kept one, and takes that change from a state without it. The results include those changes, while the structures and the relaxation that follows a capture are the first cell's. Any other charge takes the change of the nearest one that was repeated. Counting from the valence-band top, the first cell alone gave (0/−1) at 0.36 eV; (−1/−2) at 0.64 eV. A still larger cell might move (0/−1) by up to as much again, either way.", "At a charge of 0 and −1 the hole has a wide orbital made of the band's own states, so that hole's energy is counted from the valence-band top, and moves with it from r²SCAN to HSE06.", "At a charge of −2, it has 4 As at 2.50 to 2.53 Å, where Ga had 4 As at 2.46 Å. At a charge of −1, with one unpaired electron and 41% of the atoms' spin on one As and one Ag, it has 4 As at 2.51 to 2.55 Å, where Ga had 4 As at 2.46 Å. At a charge of 0, with two unpaired electrons and 53% of the atoms' spin on one Ag and three As, it has 4 As at 2.51 to 2.55 Å, where Ga had 4 As at 2.46 Å.", "These energies put the crystal 2 meV per atom above its competing phases of other formulas, which is within the functional's error, so it is taken as level with them, which narrows the chemical potentials' range or fixes them.", "The following capture's numbers are only for information, and aren't settled, since a carrier has a wide orbital, which so small a cell confines. At a charge of −1 the defect can capture an electron from the conduction-band bottom, which frees 0.82 eV. The atoms then move, by 1.5 amu^½ Å in mass-weighted distance, and give 0.09 eV to phonons, so the emission peaks at 0.73 eV. By the forces that set off that motion, the phonons' mean energy is 25 meV, and so the Huang–Rhys factor is 3.7. That makes the band 0.11 eV wide at half its height in the cold, and 0.17 eV at 300 K. The two states' parabolas cross 1.4 eV up, which is the classical barrier to capture without light. Any error in HSE06's gap passes into these energies.", "Where Ag has a partly filled d or f shell, its levels are less sure, since r²SCAN misplaces such a shell.", "With the Fermi level at the valence-band top, the formation energy is 2.34 eV at a charge of +2 and 2.02 eV at +1. By these runs those charges are never stable, and in a larger cell the defect may not keep them.", "With the Fermi level less than 0.02 eV below the conduction-band bottom its energy is below zero, so it would form until it had pushed the Fermi level back.", "The chemical potentials rest on energies at 0 K in r²SCAN, by our DFT code, of the elements, the host and any competing phases, each relaxed within its symmetry and searched for lower magnetic states in small cells. Those phases were picked from lists of known and predicted crystals by earlier calculations and learned potentials' estimates, so one may have been missed. Unmeasured cells that seem to be only the host with a little of the guest weren't counted."], "on HSE06": ["Our DFT code then relaxed the perfect cell and five of the defect's structures in HSE06, on the same lattice. The perfect cell's atoms hardly moved. The valence-band top and the gap of 1.48 eV are HSE06's by our DFT code for the crystal's own cell, whose atoms were relaxed likewise, but on a k-mesh and with its symmetry kept. That hardly changed the gap.", "A carrier is widely spread in the hybrid. In so small a cell such a hole's exchange with itself and the size correction tend to make its level too deep, and it may really be shallow. The levels beside a charge of +1 aren't settled.", "A charge of +1 isn't counted, since its last carriers are probably the band's own, which only so small a cell holds near the defect.", "At each structure's end our DFT code searched for a lower electronic state, with the net spin free. The atoms were held in that search, so it can miss a state that is lower only once they have moved. For the states that count it found none more than 0.03 eV lower.", "With r²SCAN, VASP also relaxed the states that are stable or nearly so in a larger supercell, of 128 atoms whose images lie 16.0 Å apart, and corrected them likewise. That changed their energies by +0.23 eV at +2, +0.11 eV at +1, +0.13 eV at 0, +0.01 eV at −1 and +0.04 eV at −2. In that cell they and the perfect crystal were last relaxed with four k-points in place of one, which by itself changed their energies by up to 0.01 eV, except that a state with a trapped or a widely spread carrier kept one, and takes that change from a state without it. HSE06 wasn't run in that cell, and its energies at those charges are given the same changes. A still larger cell might move a level by up to as much again, either way. Any other charge takes the change of the nearest one that was repeated.", "As the Fermi level rises through the gap, the defect's charge seems to go from +1 to 0, then −1, then −2. (+1/0) isn't settled, and came out 0.03 eV above the valence-band top and 1.46 eV below the conduction-band bottom. (0/−1) lies 0.34 eV above the valence-band top and 1.14 eV below the conduction-band bottom. (−1/−2) lies 0.77 eV above the valence-band top and 0.71 eV below the conduction-band bottom.", "Counting from the valence-band top, the study from r²SCAN's energies, in the same gap, has (0/−1) at 0.24 eV; (−1/−2) at 0.67 eV.", "At a charge of −2, it has 4 As at 2.50 to 2.53 Å, where Ga had 4 As at 2.46 Å. At a charge of −1, with one unpaired electron and 41% of the atoms' spin on one As and one Ag, it has 4 As at 2.51 to 2.55 Å, where Ga had 4 As at 2.46 Å. At a charge of 0, with two unpaired electrons and 55% of the atoms' spin on three As and one Ag, it has 4 As at 2.51 to 2.56 Å, where Ga had 4 As at 2.46 Å. At a charge of +1, with one unpaired electron and 55% of the atoms' spin on two As and one Ag, it has 4 As at 2.50 to 2.56 Å, where Ga had 4 As at 2.46 Å.", "The defect's own relaxation in HSE06 gained 0.01 eV at +2, 0.01 eV at +1, 0.00 eV at 0, 0.00 eV at −1 and 0.00 eV at −2. At a charge of +1 and 0 a carrier has a wide orbital, which in so small a cell gains up to 0.09 eV too much by exchange with itself, so it may be bound that much less.", "The following capture's numbers are only for information, and aren't settled, since a carrier has a wide orbital, which so small a cell confines. At a charge of −2 the defect can capture a hole from the valence-band top, which frees 0.77 eV. The atoms then move, by 1.5 amu^½ Å in mass-weighted distance, and give 0.11 eV to phonons, so the emission peaks at 0.66 eV. Of that relaxation, 0.03 eV is the correction for the cell's size, mostly for the ions' polarisation beyond it. The motion and its forces are only those within the cell. By the forces that set off that motion, the phonons' mean energy is 24 meV, and so the Huang–Rhys factor is 4.6. That makes the band 0.12 eV wide at half its height in the cold, and 0.18 eV at 300 K. The two states' parabolas cross 1.0 eV up, which is the classical barrier to capture without light. Any error in HSE06's gap passes into these energies.", "Where Ag has a partly filled d or f shell, its levels are less sure, since its starting structures and spins come from semilocal functionals, and a hybrid too can misplace such a shell."], "on DD-RSH-CAM": ["Our DFT code then relaxed the perfect cell and five of the defect's structures in DD-RSH-CAM, on the same lattice. The perfect cell's atoms moved by up to 0.01 Å, which gained 0.00 eV, and the defect's structures were given the same moves beforehand. The valence-band top and the gap of 1.71 eV are DD-RSH-CAM's by our DFT code for the crystal's own cell, whose atoms were relaxed likewise, but on a k-mesh and with its symmetry kept. That hardly changed the gap. DD-RSH-CAM's share of exact exchange falls from 100% at short range to 9% at long range, which is the inverse of the crystal's electronic permittivity, and is half way between at 0.4 Å.", "A carrier is widely spread in the hybrid. In so small a cell such a hole's exchange with itself and the size correction tend to make its level too deep, and it may really be shallow. The levels beside a charge of +1 aren't settled.", "A charge of +1 isn't counted, since its last carriers are probably the band's own, which only so small a cell holds near the defect.", "At each structure's end our DFT code searched for a lower electronic state, with the net spin free. The atoms were held in that search, so it can miss a state that is lower only once they have moved. For the states that count it found none more than 0.03 eV lower.", "With r²SCAN, VASP also relaxed the states that are stable or nearly so in a larger supercell, of 128 atoms whose images lie 16.0 Å apart, and corrected them likewise. That changed their energies by +0.23 eV at +2, +0.11 eV at +1, +0.13 eV at 0, +0.01 eV at −1 and +0.04 eV at −2. In that cell they and the perfect crystal were last relaxed with four k-points in place of one, which by itself changed their energies by up to 0.01 eV, except that a state with a trapped or a widely spread carrier kept one, and takes that change from a state without it. DD-RSH-CAM wasn't run in that cell, and its energies at those charges are given the same changes. A still larger cell might move a level by up to as much again, either way. Any other charge takes the change of the nearest one that was repeated.", "As the Fermi level rises through the gap, the defect's charge seems to go from +1 to 0, then −1, then −2. (+1/0) isn't settled, and came out 0.09 eV above the valence-band top and 1.62 eV below the conduction-band bottom. (0/−1) lies 0.40 eV above the valence-band top and 1.31 eV below the conduction-band bottom. (−1/−2) lies 0.82 eV above the valence-band top and 0.89 eV below the conduction-band bottom.", "Counting from the valence-band top, the study from r²SCAN's energies, in HSE06's gap of 1.5 eV, has (0/−1) at 0.24 eV; (−1/−2) at 0.67 eV. That puts (0/−1) 1.24 eV and (−1/−2) 0.82 eV below HSE06's conduction-band bottom.", "At a charge of −2, it has 4 As at 2.50 to 2.53 Å, where Ga had 4 As at 2.46 Å. At a charge of −1, with one unpaired electron and 40% of the atoms' spin on one As and one Ag, it has 4 As at 2.51 to 2.56 Å, where Ga had 4 As at 2.46 Å. At a charge of 0, with two unpaired electrons and 55% of the atoms' spin on three As and one Ag, it has 4 As at 2.51 to 2.56 Å, where Ga had 4 As at 2.46 Å. At a charge of +1, with one unpaired electron and 54% of the atoms' spin on two As and one Ag, it has 4 As at 2.50 to 2.56 Å, where Ga had 4 As at 2.46 Å.", "The defect's own relaxation in DD-RSH-CAM gained 0.01 eV at +2, 0.01 eV at +1, 0.01 eV at 0, 0.00 eV at −1 and 0.00 eV at −2. At a charge of +1 and 0 a carrier has a wide orbital, which in so small a cell gains up to 0.15 eV too much by exchange with itself, so it may be bound that much less.", "The following capture's numbers are only for information, and aren't settled, since a carrier has a wide orbital, which so small a cell confines. At a charge of −1 the defect can capture an electron from the conduction-band bottom, which frees 0.89 eV. The atoms then move, by 1.7 amu^½ Å in mass-weighted distance, and give 0.09 eV to phonons, so the emission peaks at 0.80 eV. By the forces that set off that motion, the phonons' mean energy is 25 meV, and so the Huang–Rhys factor is 3.6. That makes the band 0.11 eV wide at half its height in the cold, and 0.17 eV at 300 K. The two states' parabolas cross 1.8 eV up, which is the classical barrier to capture without light. Any error in DD-RSH-CAM's gap passes into these energies.", "Where Ag has a partly filled d or f shell, its levels are less sure, since its starting structures and spins come from semilocal functionals, and a hybrid too can misplace such a shell."]}, "run_times": ["HSE06 single point, with a search for lower states, in our DFT code, 2 runs (64 atoms): 681 to 1,841 s each on 8 vCPUs (Intel Xeon).", "HSE06 relaxation, with a search for lower states, in our DFT code, 6 runs (64 atoms): 155 to 2,406 s each on 8 vCPUs (Intel Xeon).", "HSE06 band edges of the host in our DFT code, 2 runs (16 atoms): 21 to 26 s each on 16 vCPUs (AMD EPYC).", "HSE06 relaxation of the host's own cell in our DFT code (16 atoms): 37 s on 16 vCPUs (Intel Xeon).", "DD-RSH-CAM single point, with a search for lower states, in our DFT code, 2 runs (64 atoms): 434 to 971 s each on 8 vCPUs (Intel Xeon).", "DD-RSH-CAM relaxation, with a search for lower states, in our DFT code, 6 runs (64 atoms): 637 to 2,465 s each on 8 vCPUs (Intel Xeon).", "DD-RSH-CAM band edges of the host in our DFT code, 2 runs (16 atoms): 25 to 32 s each on 16 vCPUs (AMD EPYC).", "DD-RSH-CAM relaxation of the host's own cell in our DFT code (16 atoms): 61 s on 8 vCPUs (AMD EPYC).", "HSE06 single point of a reference in our DFT code, 2 runs (1 to 4 atoms): 9 to 31 s each on 8 vCPUs (AMD EPYC).", "r²SCAN single point, with a search for lower states, in our DFT code, 4 runs (64 atoms): 55 to 268 s each on 8 vCPUs (AMD EPYC, Intel Xeon).", "r²SCAN single point of a reference in our DFT code, 2 runs (1 to 4 atoms): 3 to 5 s each on 8 vCPUs (AMD EPYC)."]}